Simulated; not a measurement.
{"formula": "LaFe12B6", "space_group": "R-3m", "property": "surface energy and work function", "of": {"face": "(1 0 -1 1)", "termination": "half a plane of La, with 2 Fe at 0.72 Å beneath it as cut"}, "method": {"name": "r²SCAN on a slab", "program": "dft"}, "notes": ["The cut leaves half of one plane on each side, and a face that ends in a whole plane can have very different values.", "The cut breaks 24.7 Fe–Fe (2.48 to 2.63 Å), 24.7 La–Fe (3.13 to 3.31 Å), 11.0 Fe–B (2.06 Å) and 8.2 La–B (3.07 Å) bonds per nm², for the two new faces together.", "The slab is bare and stoichiometric. A learned potential (PET-OMat) chose its cut and starting positions, from which r²SCAN relaxed it.", "The remaining notes are on the crystal's structure and ground state.", "r²SCAN puts the magnetic metals Cr, Fe and Co too low in energy beside many of their compounds, so one that has been made can seem unstable, most of all where that element is among its competing phases.", "r²SCAN can give a metal moments that are too large, or that the real one lacks, and can choose the wrong order."], "caution": "Some of these results are doubtful; see the notes after them.", "values": {"surface_energy_J_per_m2": null, "work_function_eV": null}, "structure": {"cell": {"a": 9.696, "c": 7.5}, "sites": [["La", "3a", 0, 0, 0], ["Fe", "18g", 0.3719, 0, 0.5], ["Fe", "18h", 0.0898, 0.9102, 0.3658], ["B", "18h", 0.1517, 0.8483, 0.6163]], "relaxed_in": "r²SCAN", "starting_structure": "a calculated one from the Materials Project", "slab": {"atoms": 76, "thickness_A": 11.2, "surface_cell": {"a": 7.51, "b": 9.7, "gamma": 90.0}}}, "ground_state": {"method": "r²SCAN", "program": "dft", "energy_above_hull_meV_per_atom": 78, "magnetic_order": "ferromagnetic"}, "notes_on_the_results": {"notes": ["More than 3.5 Å below the face, neighbouring atoms move 0.5 Å against each other as the slab relaxes, so it may no longer be a piece of this crystal. So its figures are unreliable, and none is given as a value."], "on_the_method": {"known_error": "None applies, since it gives no value."}}, "run_times": {"this_property": ["The learned potential PET-OMat, first guess at the structure, which DFT may not use (19 atoms): 8 s on 4 vCPUs (AMD EPYC).", "The learned potential PET-OMat, screening and relaxations of candidate slabs, 4 runs: from 54 s (at most 96 atoms, 1 face) to 3.6 min (at most 96 atoms, 10 faces) on 16 vCPUs, summing to 8.8 min.", "r²SCAN relaxation in a fixed cell, 4 runs (spin-polarised, cell with vacuum): from 4.0 min (57 atoms, 25 k-points, 6 steps) to 11 min (76 atoms, 20 k-points, 8 steps) on 16 vCPUs, summing to 30 min.", "r²SCAN single point, 8 runs (spin-polarised): from 1.8 min (19 atoms, 972 k-points) to 7.0 min (76 atoms, 48 k-points, cell with vacuum) on 16 vCPUs, summing to 33 min.", "Together these used 19 vCPU-hours.", "These runs were for 4 cuts of its faces together."]}}